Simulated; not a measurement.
{"fragment": "SiI2", "formula": "SiI2", "face": "ZrSi₂(021)", "about": "Part of a network of reactions for the thermal atomic layer deposition of ZrSi2 on itself. The slab was cut from the crystal at rev-vdW-DF2's lattice (a = 3.698, b = 14.789, c = 3.674 Å), and is 8.9 Å thick, with its lowest 56% of atoms held and Si outermost. In rev-vdW-DF2 it had the lowest surface energy, by only 2.8%, of 36 endings of 9 low-index faces that aren't polar, each in its smallest cell, at chemical potentials midway between those of the film's equilibria with its two neighbouring solids. In rev-vdW-DF2's tests of this slab with Cl, CO and an adatom, a finer k-mesh than the energies' moved an energy of adsorption by up to 0.02 eV (1.3%), a wider cell (where the site was the same) by 0.03 eV (2.3%), and more held layers by 0.10 eV (7.1%), where the percentages are of those energies' mean size. By rev-vdW-DF2's static energies this ending would take up more Si even at the film's Si-poor limit, so a lone fragment here binds to a face that would probably be partly covered.", "method": "Plane-wave PAW DFT. rev-vdW-DF2 made the structures and vibrations, from starts that learned potentials proposed, and r²SCAN+rVV10, optB88-vdW and RPBE are single points on those structures. optB88-vdW is close kin to rev-vdW-DF2, so their agreement shows little, and RPBE has no dispersion, so it binds large fragments too weakly. A star marks what is adsorbed. Each fragment is alone in its cell on a clean face, where a film that grows is crowded and rough. Energies are electronic, with no zero-point energy unless they say so. The slab is Zr18Si36, with its lowest 30 atoms held, in a cell of 0.92 nm² by 25 Å, with a dipole correction. Its k-mesh is 2×2 shifted for structures and 3×3 for energies, which are extrapolated from a Gaussian smearing of 0.2 eV. Each energy had a search for lower electronic states. rev-vdW-DF2's also tested for a magnet, and the other methods have spin only where it found one. Free molecules and solids were relaxed in rev-vdW-DF2 too, in cells and meshes of their own, and each method has one cutoff for them and the slab. Atoms count as bonded within 1.22 times the sum of their covalent radii plus 0.1 Å, and hollows of different stacking aren't told apart. Wavenumbers are with the slab held still, so by the reduced mass the stretch of a bond to one of its atoms is too low, by up to about half where that atom is much the lighter.", "search": "The learned potential PET-MAD relaxed 112 starts, which were made by docking it at random sites. It then tried 64 changes to the lowest. Another learned potential relaxed 144 more starts. DFT relaxed 5 of the proposed structures.", "known_errors": ["Against 9 binding energies of H, O and small molecules on Ru, Rh and Ir, derived from measurements, the mean absolute error was 0.33 eV (29% of the mean size) in rev-vdW-DF2, 0.49 (43%) in r²SCAN+rVV10, 0.33 (29%) in optB88-vdW and 0.29 (25%) in RPBE. In rev-vdW-DF2, all of them were too strong. RPBE's error is mostly that of NH₃ and two alkanes, which it binds too weakly or not at all. In rev-vdW-DF2, 7 differences between them of over 0.2 eV (0.61 on average) were 25% off, and 100% had the right sign. So rev-vdW-DF2 missed our pass mark (0.2 eV and 25%, with differences under 50% off and 85% right in sign). Trends between faces are barely tested. No measured case had a halogen, a precursor or a large ligand, or was on Mo or a compound.", "A random 75 early fragments were searched again, about three times as hard and from another seed. In rev-vdW-DF2 that found a state over 0.1 eV lower (3% of a mean formation energy) in 6 of them, by at most 0.8 eV. The larger ones among them had had about 50 to 65 starts on PET-MAD, where later ones have 112."], "first_starts_that_became_something_else_on_PET-MAD": {"SiI* + I*": 34, "2 I* + Si*": 5}, "adsorption_energy_eV": {"reaction": "SiI2(g) → SiI2*", "rev-vdW-DF2": -2.54, "r²SCAN+rVV10": -2.81, "optB88-vdW": -2.45, "RPBE": -1.59, "range": "1.22 eV, 52% of their mean size (0.36 eV without RPBE)", "signs": "agree"}, "formation_energy_eV": {"reaction": "2 HI(g) + SiH4(g) → SiI2* + 3 H2(g)", "rev-vdW-DF2": -2.62, "r²SCAN+rVV10": -2.63, "optB88-vdW": -2.57, "RPBE": -1.62, "range": "1.01 eV, 43% of their mean size (0.06 eV without RPBE)", "signs": "agree"}, "desorption": {"about": "Whole, by detailed balance with an ideal gas, assuming that every collision sticks with no barrier, on 15 sites a nm². It may react sooner. The adsorbate's atoms vibrate harmonically on a rigid slab, with imaginary modes and those under 50 cm⁻¹ raised to that, which understates the entropy of what is loosely bound.", "°C": [200, 300, 400], "rev-vdW-DF2_zero_point_change_on_adsorbing_eV": 0.03, "free_energy_of_adsorption_at_10_Pa_eV": {"rev-vdW-DF2": [-1.18, -0.91, -0.64], "r²SCAN+rVV10": [-1.45, -1.19, -0.92], "optB88-vdW": [-1.09, -0.82, -0.56], "RPBE": [-0.24, 0.03, 0.3]}, "log10_rate_constant_per_s": {"rev-vdW-DF2": [-8.9, -4.4, -1.2], "r²SCAN+rVV10": [-11.8, -6.8, -3.3], "optB88-vdW": [-7.9, -3.6, -0.6], "RPBE": [1.2, 3.9, 5.8], "range": [13.0, 10.7, 9.1], "range_without_RPBE": [3.9, 3.2, 2.7]}}, "in_rev-vdW-DF2": {"bonded": "Si to 2 Si and 1 Zr; I to 1 Zr", "bonds_to_the_slab_Å": {"Si2–Si(s)": [2.41, 2.46], "Si2–Zr(s)": [2.81], "I3–Zr(s)": [3.18]}, "own_bonds_Å": {"I1–Si2": 2.51, "Si2–I3": 2.62}, "bader_charge_e": -0.34, "bader_charges_e": {"I1": -0.41, "Si2": 0.43, "I3": -0.36}, "work_function_eV": {"clean": 4.95, "with_it": 4.91}, "d_band_centre_of_the_bonded_atoms_when_clean_eV": 1.29, "largest_move_of_a_slab_atom_Å": 0.13, "wavenumbers_cm-1": "20 30 42 52 71 98 219 245 357", "poses_and_their_eV_above_it_on_the_structures_mesh": [["Si to 2 Si and 1 Zr; I to 1 Zr", 0.0], ["I to 1 Zr; Si to 2 Si and 1 Zr", 0.0], ["I to 1 Zr; Si to 2 Si and 1 Zr", 0.05], ["Si to 2 Si and 1 Zr", 0.06], ["I to 1 Si and 1 Zr; Si to 1 Si and 1 Zr", 0.11]], "structure_Å": "I1 0.00 0.00 3.31; Si2 0.81 0.98 1.14; I3 1.97 3.21 1.87; Zr(s) 0.42 -0.28 -1.34; Si(s) -0.33 2.35 -0.48; Si(s) 2.89 0.22 0.09; Zr(s) 2.51 2.83 -1.24"}, "run_times": ["a search for a fragment's poses with the learned potential PET-MAD (57 atoms): 221 s on 16 vCPUs (Intel Xeon).", "relaxations with a learned potential, and not DFT (57 atoms): 12 s on one shared H100.", "rev-vdW-DF2 relaxation of a slab, 6 runs (54 to 57 atoms): 18 to 70 s each on 16 vCPUs (AMD EPYC, Intel Xeon).", "rev-vdW-DF2 single point on a slab, with a search for lower electronic states, 3 runs (54 to 57 atoms): 11 to 175 s each on 16 vCPUs (AMD EPYC, Intel Xeon).", "r²SCAN+rVV10 single point on a slab, with a search for lower electronic states, 2 runs (54 to 57 atoms): 78 to 105 s each on 16 vCPUs (Intel Xeon).", "optB88-vdW single point on a slab, with a search for lower electronic states, 2 runs (54 to 57 atoms): 29 to 50 s each on 16 vCPUs (AMD EPYC, Intel Xeon).", "RPBE single point on a slab, with a search for lower electronic states, 2 runs (54 to 57 atoms): 16 to 27 s each on 16 vCPUs (AMD EPYC, Intel Xeon).", "rev-vdW-DF2 force constants of an adsorbate by finite differences in the DFT code (57 atoms): 195 s on 16 vCPUs (Intel Xeon)."]}